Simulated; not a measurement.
{"formula": "ZnSb2O6", "space_group": "P4_2/mnm", "property": "point defect", "of": {"defect": "interstitial H"}, "method": {"name": "DD-RSH-CAM supercell at one k-point, with the atoms held where r²SCAN left them after a search in PBEsol, and corrected for its size", "program": "VASP 6.6.1, with our DFT code for the band gap and the permittivities, and pydefect 0.10.1 for the correction", "known_error": "Hydrogen's levels were 0.13 eV from measured ones on average in eight semiconductors."}, "notes": ["Charges from +1 to −1 were calculated, in a supercell of 90 atoms whose images lie 10.4 Å apart. There, at one mean-value k-point, away from Γ, VASP relaxed twelve defect structures with PBEsol, and then, with r²SCAN, the best at each charge that the defect held. A relaxation stops, often at its first step in the second functional, once it is predicted to gain under 4 meV more in the first or 8 meV in the second, and that gain is counted. One that runs out of steps may have up to 50 meV left. The size correction (after Kumagai and Oba) uses a static permittivity of 10.0 to 12.6 by axis.", "Only its likeliest places were calculated, so a lower one may have been missed. Only the nearest neighbours are listed, so longer bonds may be left out.", "The remaining notes are on the crystal's structure and ground state.", "The gap of an oxide of Zn, Cd, In or tetravalent Sn in r²SCAN is often half the real one."], "caution": "Some of these results are doubtful; see the notes after them.", "values": {"host_band_gap_eV": 4.09, "stable_charges": [1, 0], "transition_levels": [{"charges": "+1/0", "above_valence_band_eV": 4.07, "below_conduction_band_eV": 0.03, "kind": "shallow donor"}]}, "structure": {"cell": {"a": 4.682, "c": 9.294}, "sites": [["Zn", "2a", 0, 0, 0], ["Sb", "4e", 0, 0, 0.3322], ["O", "4f", 0.3111, 0.3111, 0], ["O", "8j", 0.3007, 0.3007, 0.3267]], "relaxed_in": "r²SCAN", "starting_structure": "a measured one from the Crystallography Open Database"}, "ground_state": {"method": "r²SCAN", "program": "our DFT code", "energy_above_hull_meV_per_atom": 0, "magnetic_order": "none"}, "notes_on_the_results": {"notes": ["VASP then ran DD-RSH-CAM on two of the defect's structures and on the perfect cell, with the atoms held. Those are the states that were stable in r²SCAN or might become so, and the hybrid hasn't tested any other charge. The valence-band top is the perfect cell's highest level, moved by r²SCAN's step from its k-point to the true top, and the gap of 4.1 eV is DD-RSH-CAM's by our DFT code. These values leave out spin–orbit coupling, which hardly changes the ground state's gap. DD-RSH-CAM's share of exact exchange falls from 100% at short range to 24% at long range, which is the inverse of the crystal's electronic permittivity, and is half way between at 0.3 Å.", "As the Fermi level rises through the gap, the defect's charge goes from +1 to 0. (+1/0) is shallow: no deeper state of its electron was found, and a hydrogen-like model with a calculated band mass of 0.25 free-electron masses binds it by roughly 0.025 eV. No negative state was found to be stable in the gap.", "Counting from the valence-band top, the study from r²SCAN's energies, in HSE06's gap of 2.8 eV, has (+1/0) shallow, about 0.025 eV from the conduction-band bottom by a hydrogen-like model.", "At a charge of +1, it has 1 O at 1.00 Å.", "In DD-RSH-CAM some of the charge is in a band at a charge of 0, so that state is left out.", "These further numbers aren't settled. A state at a charge of 0 isn't counted, since some of the charge is in a band. If it is counted, then by DD-RSH-CAM's own states, at +1 and 0, (+1/0) lies 0.45 eV inside the conduction band. The energy of so spread an electron depends on the cell. At its one k-point, the perfect crystal's lowest empty level lies 0.91 eV above the conduction-band bottom, and the electron gains up to 0.42 eV by exchange with itself.", "A shallow level's depth isn't the hybrid's own, since the model takes its mass and permittivity from the study in r²SCAN. In our tests on nine oxides of Zn, Cd or main-group metals, DD-RSH-CAM's gap was always wider than the measured one, by 0.7 eV on average. So this gap may be too wide, and levels may lie nearer one edge or both than is given."]}, "run_times": {"this_property": ["Our DFT code, r²SCAN DFPT permittivity and Born charges with their ground state (18 atoms, 64 k-points, further k-points of its own for the field's response): 34 s on 16 vCPUs (AMD EPYC).", "Our DFT code, RPA@r²SCAN dielectric matrix at one q-point with its ground state (18 atoms, 4 k-points, 850 empty bands, 150 eV screening cutoff): 31 s on 16 vCPUs (AMD EPYC).", "Our DFT code, DD-RSH-CAM single point (18 atoms, 75 k-points): 25 s on 16 vCPUs (AMD EPYC).", "Our DFT code, DD-RSH-CAM's screened stand-in single point with band energies (18 atoms, 75 k-points, bands at 2 k-points): 97 s on 16 vCPUs (AMD EPYC).", "Our DFT code, r²SCAN single point (18 atoms, 75 k-points): 7 s on 4 vCPUs (Intel Xeon 6975P-C).", "Our DFT code, HSE06 single point with band energies (18 atoms, 75 k-points, bands at 2 k-points): 68 s on 16 vCPUs (AMD EPYC).", "Our DFT code, r²SCAN single point with band energies (18 atoms, 108 k-points, bands at 4 k-points): 11 s on 4 vCPUs (Intel Xeon Platinum 8488C).", "Our DFT code, r²SCAN DFPT Γ-point phonons, permittivity and Born charges with their ground state (18 atoms, 64 k-points, further k-points of its own for the field's response): 2.4 min on 4 vCPUs (AMD EPYC).", "pydefect, finite-size charge corrections, 15 runs: 2 to 3 s each on 4 vCPUs, summing to 32 s.", "Its runs, timed or not, include those on the perfect crystal, and the semilocal search for the defect's structures."]}}